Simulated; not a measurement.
{"formula": "Rb2Tl2SnCl6", "space_group": "C2/m", "property": "refractive index and optical absorption", "method": {"name": "r²SCAN+rVV10 by independent particles, moved to HSE06's gap, without excitons, local fields, phonons or spin–orbit coupling", "program": "dft", "known_error": "In our tests on 54 crystals with direct gaps over 1.2 eV, it missed the refractive index measured below the gap by 3% on average, while Abbe numbers were about a quarter too high, and absorption near the edge was often only half the measured."}, "notes": ["If p, d or f levels of Tl form a band edge, spin–orbit coupling mixes them, which can shrink the spread between polarisations.", "The onsets share the error of HSE06's gap. In our tests on ten halides of Tl or Pb, HSE06 without spin–orbit coupling missed the measured gap by 0.3 eV on average, either way.", "In our tests on five halides of Tl or Pb, HSE06's gap with the coupling was 0.4 to 1.0 eV narrower than the measured one.", "Coordinates of k are in the reciprocal axes of the conventional cell.", "The remaining notes are on the crystal's structure and ground state.", "Without spin–orbit coupling, the gap in r²SCAN+rVV10 of a halide of Tl or Pb is typically about 10% too narrow.", "With spin–orbit coupling a gap in r²SCAN+rVV10 is usually too narrow, so it needn't be nearer the real one than the gap without."], "caution": "Some of these results are doubtful; see the notes after them.", "values": {"refractive_index_at_long_wavelengths": 1.88, "electronic_permittivity": 3.54, "refractive_index_at_589_nm": 1.95, "refractive_index_at_589_nm_by_polarisation": {"at 32° from c": 1.91, "along b": 1.98, "at 52° from a": 1.98}, "birefringence_at_long_wavelengths": 0.047, "birefringence_at_589_nm": 0.071, "abbe_number": 16, "onset_of_direct_absorption_at_1_per_μm_eV": 3.69, "onset_above_band_gap_eV": 0.12, "onset_of_direct_absorption_at_10_per_μm_eV": 4.01, "direct_absorption_at_589_nm_per_μm": 0, "efficiency_of_an_ideal_solar_cell_0.5_μm_thick_by_direct_absorption_percent": 0.6}, "structure": {"cell": {"a": 8.185, "b": 13.16, "c": 7.405, "beta": 109.97}, "sites": [["Rb", "4g", 0, 0.3446, 0], ["Tl", "4h", 0, 0.182, 0.5], ["Sn", "2a", 0, 0, 0], ["Cl", "4i", 0.2003, 0, 0.7507], ["Cl", "8j", 0.2225, 0.1538, 0.2269]], "relaxed_in": "r²SCAN+rVV10", "starting_structure": "a calculated one from the Alexandria database"}, "ground_state": {"method": "r²SCAN+rVV10", "program": "dft", "energy_above_hull_meV_per_atom": 68, "magnetic_order": "none"}, "notes_on_the_results": {"notes": ["Every transition is moved up by 0.56 eV, which makes the least direct gap 3.68 eV, as in HSE06. The band gap in HSE06 is 3.56 eV, and without phonons nothing is absorbed between the two.", "The transition across r²SCAN+rVV10's least direct gap, at the zone-boundary point k = (0, 1, 0), is allowed: its Kane energy 2|p|²/m is 1.53 eV, as a mean over polarisations.", "Some polarisation reaches 1 per μm at 3.68 eV, and at 3.94 eV all of them do, a spread of 0.26 eV. The first polarisation lies at 36° from a and the last along b, 90° apart.", "Up to 11 eV, the mean ε₂, smoothed by 0.1 eV, has peaks of 3.2 at 4.3 eV and 5.5 at 6.7 eV.", "Spin–orbit coupling, which is left out, narrows the least direct gap by 0.23 eV, and may move the onsets by as much."]}, "run_times": {"this_property": ["HSE06 single point with band energies (11 atoms, 20 k-points, bands at 4 k-points): 20 s on 16 vCPUs (Intel Xeon).", "r²SCAN+rVV10 single point with independent-particle optics (11 atoms, 60 k-points, 115 bands, k·p interpolation between the k-points): 80 s on 4 vCPUs (Intel Xeon).", "r²SCAN+rVV10 single point with independent-particle optics (11 atoms, 60 k-points, 1 k-point for the optics, 27 empty bands): 52 s on 4 vCPUs (Intel Xeon).", "Together these used 14 vCPU-minutes."]}}